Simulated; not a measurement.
{"formula": "ZrCoSn", "space_group": "Pnma", "property": "electric field gradients and quadrupole couplings", "method": {"name": "r²SCAN", "program": "dft", "known_error": "In our tests on 74 crystals, none a known magnet or with a U, 83 quadrupole couplings lay typically 10% from the measured ones, but small ones can be far off, and in four salts with nearly degenerate d orbitals Fe's Mössbauer splittings were mostly 1.6 to 3 times too large."}, "notes": ["The gradients are for atoms at rest. Vzz is the tensor's principal value of largest size. A coupling is the size of eQVzz/h, for the isotope's tabulated quadrupole moment Q (Stone, IAEA, INDC(NDS)-0833, 2021).", "Spin–orbit coupling is left out, which can move the gradients at and beside Sn. In our tests it moved some heavy elements' by next to nothing, and Bi's in Bi₂Se₃ by over half.", "The gradients are those of the magnetic state, whose order, uneven filling of the orbitals or slight distortion can give a site a gradient or an asymmetry that the structure's symmetry forbids. Where it makes a site's atoms differ, the largest is given. An NQR line leaves out the hyperfine field of that order, which would split it.", "The remaining notes are on the crystal's structure and ground state.", "r²SCAN puts the magnetic metals Cr, Fe and Co too low in energy beside many of their compounds, so one that has been made can seem unstable, most of all where that element is among its competing phases."], "caution": "Some of these results are doubtful; see the notes after them.", "structure": {"cell": {"a": 6.677, "b": 4.176, "c": 7.675}, "sites": [["Zr", "4c", 0.0107, 0.25, 0.1803], ["Co", "4c", 0.2538, 0.25, 0.9023], ["Sn", "4c", 0.1648, 0.25, 0.5779]], "relaxed_in": "r²SCAN", "starting_structure": "a calculated one from the Alexandria database"}, "values": {"sites": {"Zr": {"Vzz_1e21_V_per_m2": -2.87, "asymmetry": 0.95, "isotope": "91Zr", "quadrupole_coupling_size_MHz": 12.2, "highest_NQR_line_MHz": 3.25}, "Co": {"Vzz_1e21_V_per_m2": 2.66, "asymmetry": 0.72, "Vzz_axis": "at 72° to its shortest bond (to Sn)", "isotope": "59Co", "quadrupole_coupling_size_MHz": 27.0, "highest_NQR_line_MHz": 5.46}, "Sn": {"Vzz_1e21_V_per_m2": 11.2, "asymmetry": 0.46}}}, "ground_state": {"method": "r²SCAN", "program": "dft", "energy_above_hull_meV_per_atom": 85, "magnetic_order": "antiferromagnetic"}, "notes_on_the_results": {"notes": ["By Löwdin's projections, Co's d orbitals hold 7.95 electrons, and dxy + dx²−y² − (dxz + dyz)/2 − dz² is +0.04, with z along the axis of Vzz. These counts move charge from anions to cations, so they compare only between sites with like neighbours, and to about 0.03 electron. A positive imbalance makes Vzz more positive, but uneven p orbitals, which aren't counted, often outweigh it.", "At Zr and Sn, a coarser mesh of k-points may change the gradient by up to a quarter, or by 0.04 × 10²¹ V/m² where it is small.", "Where the asymmetry is near 1, Vzz's sign and axis say little.", "The remaining notes are on the crystal's structure and ground state.", "Another structure of this formula, a measured one (COD 1525309) in space group P-62m, lies 64 meV per atom below the crystal.", "Only some starts reach its moments, and DFT often gives such a metal moments that the real one lacks, so this one's may not be real.", "In its magnetic order, a distortion strains the crystal by up to 0.3% and shifts atoms by up to 0.03 Å, which is averaged out in the structure that is given."]}, "run_times": {"this_property": ["r²SCAN single point with electric field gradients, 2 runs (24 atoms, spin-polarised): 1.7 min (240 k-points) and 5.2 min (504 k-points) on 16 vCPUs (Intel Xeon).", "r²SCAN single point (24 atoms, 252 k-points, spin-polarised): 2.4 min on 16 vCPUs (Intel Xeon).", "Together these used 2.5 vCPU-hours."]}}